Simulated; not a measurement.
{"formula": "ZnSe", "space_group": "F-43m", "property": "surface energy and band edges", "of": {"face": "(1 0 0)", "termination": "half a plane of Zn, with Se at 1.42 Å beneath it as cut"}, "method": {"name": "r²SCAN on a slab, with HSE06 for the band edges that are marked so", "program": "dft", "known_error": "In our tests on ten faces, ionisation energies were on average 0.4 eV off in HSE06 and 0.8 in r²SCAN, and up to 1.1 and 1.7 too low (MgO), and seven faces' affinities 0.3 and 0.4 eV off on average, and up to 0.9 and 1.2; the surface energy is untested."}, "notes": ["The cut leaves half of one plane on each side, and a face that ends in a whole plane can have very different values. The measurements needn't be of this ending.", "The cut breaks 12.5 Zn–Se (2.45 Å) bonds per nm², for the two new faces together.", "The slab is bare and stoichiometric. A learned potential (PET-OMat) chose its cut and starting positions, from which r²SCAN relaxed it, with its middle held. A reconstruction may have been missed.", "The remaining notes are on the crystal's structure and ground state.", "The gap in r²SCAN is typically 20 to 30% too narrow, by our tests."], "caution": "Some of these results are doubtful; see the notes after them.", "structure": {"cell": {"a": 5.666}, "sites": [["Zn", "4a", 0, 0, 0], ["Se", "4c", 0.25, 0.25, 0.25]], "relaxed_in": "r²SCAN", "starting_structure": "a measured one from the Crystallography Open Database", "slab": {"atoms": 28, "thickness_A": 19.8, "surface_cell": {"a": 5.67, "b": 5.67, "gamma": 90.0}}}, "values": {"surface_energy_J_per_m2": 0.6, "ionisation_energy_eV": 5.61, "electron_affinity_eV": 3.75, "ionisation_energy_hse06_eV": 5.94, "electron_affinity_hse06_eV": 3.52, "gap_at_face_eV": 1.86, "tensile_surface_stress_averaged_over_directions_N_per_m": -0.2, "outer_atoms_move_out_from_slab_middle_A": {"Zn": -1.2}}, "measured": ["The measured ionisation energy is 6.82 eV, on the (110) face (quoted by Chen and Pasquarello, Physical Review B, 2014).", "A measured value depends on the face, and on how clean and flat the surface was.", "Measured on ZnSe (F-43m): electron affinity 4.09 eV (300 K).", "Measured on ZnSe (F-43m): electron affinity 4.09 eV (approximate value).", "Measured on ZnSe (F-43m): ionisation energy 6.7 eV (approximate value).", "Measured on ZnSe (F-43m): ionisation energy 6.82 eV (vacuum-cleaved surface).", "Measured on ZnSe (F-43m): surface energy 0.6 J/m² ((110) face, fracture energy, fracture experiments)."], "ground_state": {"method": "r²SCAN", "program": "dft", "energy_above_hull_meV_per_atom": 0, "magnetic_order": "none"}, "notes_on_the_results": {"notes": ["Relaxing moves Zn atoms by up to 1.2 Å, so the values are of a face that has rearranged, and may no longer end as it was cut."]}, "run_times": {"this_property": ["The learned potential PET-OMat, first guess at the structure, which DFT may not use (2 atoms): 12 s on 4 vCPUs (AMD EPYC).", "The learned potential PET-OMat, screening and relaxations of candidate slabs, 4 runs (at most 128 atoms): from 25 s (1 face) to 80 s (7 faces) on 16 vCPUs (AMD EPYC), summing to 3.4 min.", "r²SCAN relaxation in a fixed cell (16 atoms, 12 k-points, cell with vacuum, 3 steps): 1.9 min on 4 vCPUs (Intel Xeon Platinum 8488C).", "r²SCAN relaxation in a fixed cell, 2 runs (cell with vacuum, 3 steps): 44 s (22 atoms, 12 k-points) and 56 s (28 atoms, 9 k-points) on 16 vCPUs (AMD EPYC).", "r²SCAN relaxation in a fixed cell (20 atoms, 9 k-points, cell with vacuum, 3 steps): 4 s on one H100 GPU.", "r²SCAN single point, 10 runs: from 5 s (4 atoms, 144 k-points) to 2.2 min (28 atoms, 16 k-points, cell with vacuum) on 4 vCPUs, summing to 6.5 min.", "r²SCAN single point, 6 runs: from 12 s (2 atoms, 4,900 k-points) to 25 min (72 atoms, 42 k-points, cell with vacuum) on 16 vCPUs (AMD EPYC), summing to 38 min.", "r²SCAN single point with band energies, 2 runs (cell with vacuum): 39 s (22 atoms, 20 k-points, bands at 33 k-points) and 2.4 min (28 atoms, 16 k-points, bands at 28 k-points) on 16 vCPUs (AMD EPYC).", "r²SCAN single point with band energies, 2 runs (2 atoms, bands at 1 k-point): 1 s (6×6×6 k-mesh) and 1 s (5×5×5 k-mesh) on 4 vCPUs (AMD EPYC).", "HSE06 single point, 3 runs: from 3 s (2 atoms, 6×6×6 k-mesh) to 3.8 min (20 atoms, 9 k-points, cell with vacuum) on 16 vCPUs, summing to 5.0 min.", "Together these used 14 vCPU-hours and 4 s of an H100.", "These runs were for 4 cuts of its faces together."]}}